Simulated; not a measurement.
{"formula": "SrNiO3", "space_group": "P6_3mc", "property": "core-level shift in X-ray photoemission", "of": {"line": "O 1s", "reference": "IrO₂, in space group 136"}, "method": {"name": "r²SCAN without a U or spin–orbit coupling, with a core electron taken out of one atom in a supercell of 60 atoms, and the valence electrons relaxed (ΔSCF). Our own script subtracts the reference crystal's result", "program": "VASP 6.6.1, with our DFT code and pydefect 0.10.1 for a charged supercell's images", "known_error": "In our tests on 16 lines of oxides with a gap, 11 shifts were 0.4 to 1.5 eV above the measured ones, by 1.1 on average, and the others, which were Ti's and those of the narrow-gap Bi₂O₂Se, were up to 0.8 below them."}, "notes": ["The hole leaves the supercell charged. The screening part includes a correction of +0.42 eV for its periodic images, with the electrons' permittivity of 4.5 to 8.0 that our DFT code gives in r²SCAN.", "Counted from the valence band's top, as the known error's measurements of such crystals are too, a shift tells as much of that top as of the atom's charge. Counted from the Fermi level, as most spectra are, the line would lie higher by up to that top's real distance from the conduction band. The top is r²SCAN's, whose error differs between kinds of state, so a small shift between two crystals with unlike tops may be the functional's.", "A positive shift is a higher binding energy than the reference's. The initial-state part is from the level's depth in the ground state, and the screening part is positive where the hole is screened less well than in the reference. Satellites, vibrations and surfaces are left out.", "The level's depth is from the crystal's own cell, and the screening part from two runs of the supercell with the same settings, with the hole and without. There the hole's atom is a species of its own, and the others may have softer PAW files.", "The reference was calculated at its measured structure.", "The remaining notes are on the crystal's structure and ground state.", "In a compound of low-spin Fe, Co or Ni without moments, the gap in r²SCAN+U can be too wide as well as too narrow."], "caution": "The crystal's structure or ground state is in some doubt; see the notes after the results.", "structure": {"cell": {"a": 5.386, "c": 4.765}, "sites": [["Sr", "2b", "1/3", "2/3", 0], ["Ni", "2a", 0, 0, 0.1888], ["O", "6c", 0.1532, 0.8468, 0.4371]], "relaxed_in": "r²SCAN+U (U = 2.4 eV on Ni)", "starting_structure": "a calculated one from the Alexandria database"}, "values": {"binding_energy_from_the_valence_band_top_eV": 528.02, "binding_energy_shift_eV": -1.98, "initial_state_part_eV": -2.61, "screening_part_eV": 0.63, "counted_from": "the valence band's top", "reference_counted_from": "the Fermi level"}, "ground_state": {"method": "r²SCAN+U", "program": "our DFT code", "energy_above_hull_meV_per_atom": 16, "magnetic_order": "none"}, "notes_on_the_results": {"notes": ["The remaining notes are on the crystal's structure and ground state.", "The crystal lies 16 meV per atom above another structure of this formula, one from our own calculations in space group Pnma."]}, "run_times": {"this_property": ["Our DFT code, r²SCAN DFPT permittivity and Born charges with their ground state (10 atoms, 6×6×6 k-mesh, further k-points of its own for the field's response): 13 s on 16 vCPUs (AMD EPYC).", "pydefect, image-charge correction: 1 s on 4 vCPUs (Intel Xeon).", "Its runs, timed or not, include those on its reference."]}}